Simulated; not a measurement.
{"formula": "YMnAl5", "space_group": "P4/mmm", "property": "relaxed structure and formation energy", "method": {"name": "r²SCAN", "program": "dft", "known_error": "On magnetic metals in our tests, it missed measured formation enthalpies by 0.08 eV per atom and volumes by 2% on average. Its competing phases and elements may have used any of our builds. Put on one zero, their energies agreed within 0.13 meV per atom in nine of ten, but about one magnetic run in fifty ended in another state."}, "notes": ["A learned potential took the relaxation's first steps, and DFT finished it. No distortion of lower symmetry was looked for, except any that an order of spins or orbitals brings, so the crystal may be unstable against one.", "The hull is built from a list of measured and predicted phases of these elements, in the same method. Most of those were relaxed by a learned potential and then loosely by DFT, which in a few left the potential's cell as it was.", "In our tests the cohesive energies of 22 transition metals missed by 0.4 eV per atom on average, and a compound carries its elements' errors in proportion.", "The states at the Fermi level are averaged over about 0.1 eV.", "A label such as Al1 counts that element's sites, in the structure's order.", "The formation energy is relative to hcp Y (ferromagnetic in r²SCAN, unlike the real metal; the moments lower that metal by about 40 meV per Y atom), antiferromagnetic δ-Mn (lower in r²SCAN than its usual form) and fcc Al.", "Our list of phases has no other structure of this formula, so none was compared.", "r²SCAN can give a metal moments that are too large, or that the real one lacks, and can choose the wrong order."], "structure": {"cell": {"a": 4.298, "c": 6.886}, "sites": [["Y", "1a", 0, 0, 0], ["Mn", "1b", 0, 0, 0.5], ["Al", "1c", 0.5, 0.5, 0], ["Al", "4i", 0, 0.5, 0.307]], "relaxed_in": "r²SCAN", "before_relaxation": {"source": "a calculated one from the Alexandria database", "space_group": "P4/mmm", "cell": {"a": 4.263, "c": 6.929}, "sites": [["Y", "1a", 0, 0, 0], ["Mn", "1b", 0, 0, 0.5], ["Al", "1c", 0.5, 0.5, 0], ["Al", "4i", 0, 0.5, 0.3096]]}}, "values": {"formation_energy_eV_per_atom": -0.314, "energy_above_hull_meV_per_atom": 70, "cohesive_energy_eV_per_atom": 3.93, "band_gap_eV": 0.0, "states_at_fermi_level_per_eV_per_atom": 0.43, "unenhanced_sommerfeld_coefficient_mJ_per_K2_per_mol_of_atoms": 1.02, "density_g_per_cm3": 3.64, "volume_Å3_per_atom": 18.17, "magnetic_order": "antiferromagnetic", "kind_of_order_is_decided_in_this_method": true, "net_moment_μB_per_formula_unit": 0.0, "dimensions_of_bonding": 3, "is_polar": false, "nearest_neighbours_Å": {"Mn–Al": 2.53, "Al–Al": 2.66, "Y–Al": 3.01}, "neighbours": {"Y": "12 Al (8 at 3.01 and 4 at 3.04 Å)", "Mn": "8 Al at 2.53 Å [cube]", "Al1": "8 Al at 3.01 Å and 4 Y at 3.04 Å [cuboctahedron]", "Al2": "2 Mn at 2.53 Å, 7 Al (1 at 2.66, 2 at 3.01 and 4 at 3.04 Å) and 2 Y at 3.01 Å"}, "shortest_distances_of_other_pairs_Å": {"Y–Mn": 3.44}, "lowest_mixture_of_other_formulas": [{"formula": "YMn3Al9", "space_group": "C2/m", "share_of_atoms": 0.619, "formation_energy_eV_per_atom": -0.332, "structure_is_by_analogy": true}, {"formula": "YAl3", "space_group": "P6_3/mmc", "share_of_atoms": 0.381, "formation_energy_eV_per_atom": -0.468, "structure_is_from": "the Materials Project"}], "energy_above_that_mixture_meV_per_atom": 70}, "run_times": {"relaxation_and_ground_state": ["The learned potential PET-OMat, first guess at the structure, which DFT may not use (7 atoms): 9 s on 4 vCPUs (AMD EPYC).", "r²SCAN single point, 14 runs: from 6 s (7 atoms, 256 k-points, light settings) to 17 s (14 atoms, 128 k-points, spin-polarised, light settings) on 4 vCPUs (AMD EPYC), summing to 2.8 min.", "r²SCAN single point (14 atoms, 320 k-points, spin-polarised): 7 s on 16 vCPUs (AMD EPYC).", "r²SCAN relaxation, 3 runs (spin-polarised): from 7 s (7 atoms, 294 k-points, 6 steps) to 12 s (14 atoms, 147 k-points, 5 steps) on 16 vCPUs (AMD EPYC), summing to 29 s.", "r²SCAN single point with band energies (14 atoms, 320 k-points, bands at 108 k-points, spin-polarised): 7 s on 16 vCPUs (AMD EPYC).", "Together these used 23 vCPU-minutes."]}}